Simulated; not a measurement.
{"formula": "Sr4GaGe3", "space_group": "Pmm2", "property": "optical response and colour of a metal", "method": {"name": "r²SCAN", "program": "dft", "known_error": "In our tests on 21 metals, its reflectance near 633 nm missed the measured one by 4 percentage points in the median, but by 19 to 28 in copper, TiN and AuAl₂, and in an earlier test by 38 in VN."}, "notes": ["The spectrum is that of independent particles, without local fields or spin–orbit coupling. The free electrons' damping isn't calculated, but taken as 0.1 eV. The transitions between bands are smeared by 0.1 eV, and their lifetimes, which would smooth peaks and dips, are left out.", "A reflectance is a flat surface's at normal incidence, and the colour is that of its mirror reflection in daylight. They and ε are means over polarisations. The film is free-standing and has that mean ε, and the sunlight is AM1.5G. The sphere is far smaller than the wavelength, and a value for a range is a mean over photon energy.", "The lowest plasmon is taken as the first energy at which ε₁ rises through zero with an ε₂ under 2, or under 5 if that zero is sharp. The strongest peak of energy loss can lie far higher. Over 8 eV ε₁ often grazes zero, so the plasmon can be many eV wide, and another zero could have counted. Its energy hasn't been tested against measurement."], "structure": {"cell": {"a": 4.242, "b": 4.796, "c": 11.537}, "sites": [["Sr", "1a", 0, 0, 0], ["Sr", "1b", 0, 0.5, 0.4952], ["Sr", "1c", 0.5, 0, 0.2712], ["Sr", "1d", 0.5, 0.5, 0.7727], ["Ga", "1a", 0, 0, 0.7001], ["Ge", "1b", 0, 0.5, 0.2037], ["Ge", "1c", 0.5, 0, 0.5648], ["Ge", "1d", 0.5, 0.5, 0.0668]], "relaxed_in": "r²SCAN", "starting_structure": "a calculated one from the Alexandria database"}, "values": {"unscreened_plasma_energy_of_free_electrons_eV": 2.23, "least_unscreened_plasma_energy_over_polarisations_eV": 0.51, "polarisation_of_plasmon_and_onset": "along b", "lowest_plasmon_eV": 11.86, "interband_onset_eV": null, "reflectance_percent": {"450 nm": 45, "550 nm": 42, "633 nm": 38, "650 nm": 37}, "permittivity_at_633_nm": {"ε1": 11, "ε2": 12}, "interband_ε2": {"0.5 eV": 8.6, "0.75 eV": 7.6, "1 eV": 8.8, "1.25 eV": 8.2, "1.5 eV": 8.2, "2 eV": 11, "3 eV": 11, "5 eV": 5.5}, "colour_CIELAB": {"L*": 71, "a*": -4, "b*": -3, "C*": 5}, "sunlight_absorbed_by_an_opaque_piece_percent": 60, "daylight_through_a_10_nm_film_percent": 30, "width_of_hyperbolic_range_eV": 0.37, "absorption_of_a_small_sphere_in_water_um2_per_um3": {"400 to 700 nm": 12, "700 to 1350 nm": 5.9}, "mean_interband_ε2_from_800_to_2500_nm": 7.9}, "ground_state": {"method": "r²SCAN", "program": "dft", "energy_above_hull_meV_per_atom": 9, "magnetic_order": "none"}, "notes_on_the_results": {"notes": ["The free electrons' plasma energy is 2.23 eV (2.4 along a, 3.0 along b and 0.5 along c). The plasmon is given for light polarised along b, where the crystal conducts best. That polarisation's ε₁ first rises through zero at 1.05 eV, but with an ε₂ of 4.1 that is too damped to count as a plasmon. With such a loss a zero counts only if its width is under a fifth of its energy, and this one's width is 0.37 eV. The lowest zero that is sharp, or has little loss, is the plasmon at 11.86 eV.", "Up to 8 eV, the mean ε₂ of the transitions between bands has a local peak of 16 at 2.4 eV. For light polarised along b, the ε₂ of the transitions between bands is already over 1 at 0.3 eV, the lowest energy that is looked at, so no onset is given. A clear window, in which it stays under 1 just above the plasmon, is looked for only where the plasmon lies under 5 eV.", "At 633 nm, by axis, ε is 11 + 23i along a, 6.3 + 4.2i along b and 14 + 7.7i along c. Depending on the polarisation, it reflects 51% along a, 24% along b and 38% along c, a contrast of 27 points.", "Between 0.5 and 5 eV, a small sphere of it in water absorbs with its most prominent peak at 0.97 eV, where its cross-section for each volume is 8.2 μm² per μm³ and ε is −2.0 + 4.7i for the polarisation that absorbs most. By 5 eV that cross-section has risen further, to 87. The sphere's plasmon needs ε₁ near −3.5 and a small ε₂.", "From 0.3 eV, the lowest energy that is looked at, to 0.67 eV the crystal is hyperbolic: ε₁ is negative for one polarisation and positive for another, and in both larger in size than ε₂. The loss matters least at 0.56 eV, where ε is 2.4 + 8.4i along a, −21 + 12i along b and 17 + 7.9i along c. Its upper end is set by the negative ε₁, and just beyond it ε is −9.1 + 9.3i along b."]}, "run_times": {"this_property": ["r²SCAN single point with independent-particle optics (8 atoms, 252 k-points, 126-point k-mesh for the optics, 132 bands, k·p interpolation between the k-points): 1.8 min on 4 vCPUs (AMD EPYC)."]}}